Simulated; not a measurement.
{"material": "amorphous In₅₂Sn₄₈ oxide", "family": "amorphous oxide semiconductors", "design": {"base": "In", "second": "Sn", "second_percent": 48, "third": null, "third_percent": 0, "fourth": null, "fourth_percent": 0}, "nominal_atomic_percent": {"In": 18.98, "O": 63.5, "Sn": 17.52}, "method": "One cell of this glass, which learned potentials quenched from the melt and DFT then relaxed. One cell's values scatter about the glass's. Springs kept the hot anions from pairing. So fast a quench leaves more disorder than a real glass has, and the composition may really crystallise or unmix. VASP then calculated the cells in r²SCAN+rVV10 at one k-point, without spin. A cell counts as relaxed if no force is over 0.15 eV/Å. A learned potential proposes how the ions follow a strain or a field, and directions in which it slides are pinned. That can leave one cell's modulus a fifth too high. The moduli are Voigt's averages, an upper bound. Neighbours are counted within 1.32 times the cation's usual distance to its three nearest anions, and their means are over the cations. The mean bond length averages each kind of bond's median. The formation energy is from the elements' crystals and molecules, whose runs had their own cutoff and k-meshes, with no correction. The electrons' responses are plain r²SCAN's. The spectrum is of independent electrons on a finer mesh, with the empty bands raised by HSE06's shift. Tauc's line is fitted where α is 30,000 to 200,000 per cm, and no gap is given where it ends well below the cells' lowest transitions. The index is at 633 nm, from ε∞ in a finite field, with that spectrum's dispersion.", "check_against_measurements": {"summary": "Against measurements on dense films and bulk glasses of oxides and oxynitrides, this method's mean error, and its root-mean-square error in a change, were: density 1% low and 5% (45 cases); Young's modulus 18% low and 21% (29 cases); index 1% high and 3% (34 cases); dielectric constant κ 3% low and 37% (76 cases); Tauc gap 13% low and 23% (31 cases, and 1 with no value). Over amorphous materials of all sorts, they were 1% high and 2% for 50 bond lengths, and 1% high and 13% for 53 coordination numbers. No formation energy or thermal conductivity was compared.", "properties": {"density": {"bar": "met", "least_change_taken_as_resolved": "12%"}, "Young's modulus": {"bar": "missed, with an error in a change of 21% (23% among films), against a bar of 11% and 64% for predicting no change", "least_change_taken_as_resolved": "26%"}, "refractive index": {"bar": "missed, with an error in a change of 4.1% among films, against a bar of 3.5% and 19% for predicting no change", "least_change_taken_as_resolved": "7%"}, "dielectric constant κ": {"bar": "missed, with an error in a change of 37% (45% among films), against a bar of 15% and 90% for predicting no change", "least_change_taken_as_resolved": "57%"}, "mean bond length": {"bar": "missed, with an error in a change of 2.7% among films, against a bar of 2% and 22% for predicting no change", "least_change_taken_as_resolved": "4%"}, "mean coordination number": {"bar": "missed, with an error in a change of 13% (15% among films), against a bar of 10% and 69% for predicting no change", "least_change_taken_as_resolved": "17%"}}}, "atoms_in_the_cell": {"In": 18, "O": 61, "Sn": 17}, "density_g_per_cm3": 6.665, "youngs_modulus_gpa": 114.598, "mean_coordination": 5.629, "mean_bond_length_angstrom": 2.11, "formation_energy_ev_per_atom": -1.766, "bulk_modulus_gpa": 109.028, "shear_modulus_gpa": 43.251, "failures": [], "structure_from_the_learned_potential": {"cubic_cell_side_angstrom": 10.822, "positions_angstrom": {"In": [[5.347, 0.933, 3.165], [4.702, 7.332, 0.046], [8.447, 6.219, 10.447], [6.946, 9.438, 1.289], [3.739, 6.953, 3.261], [9.513, 8.629, 7.612], [5.304, 3.266, 10.37], [0.251, 5.228, 7.934], [0.432, 0.644, 6.901], [8.873, 0.477, 4.102], [2.466, 7.989, 8.376], [2.341, 5.156, 5.699], [4.724, 5.399, 8.079], [4.003, 3.856, 2.482], [6.457, 8.64, 8.274], [9.92, 9.059, 1.974], [1.878, 2.534, 10.041], [8.293, 0.922, 10.092]], "O": [[3.949, 4.081, 6.688], [2.231, 6.071, 7.628], [0.906, 3.777, 6.521], [0.657, 1.073, 8.875], [9.736, 1.604, 5.818], [2.333, 7.048, 4.733], [4.311, 2.544, 4.176], [10.49, 9.751, 5.993], [8.098, 10.27, 8.174], [6.375, 5.338, 6.568], [4.111, 5.071, 10.096], [3.89, 5.039, 4.224], [1.872, 6.144, 2.014], [6.243, 1.254, 10.34], [1.14, 4.428, 9.668], [2.378, 8.978, 6.504], [8.22, 9.251, 3.187], [8.9, 2.233, 0.782], [3.797, 2.066, 9.478], [6.796, 2.751, 6.234], [5.569, 2.805, 1.559], [7.311, 1.247, 2.869], [9.255, 2.878, 3.425], [2.579, 7.296, 10.345], [10.333, 0.313, 2.722], [4.833, 7.375, 8.697], [6.827, 7.337, 0.852], [0.148, 5.224, 4.36], [8.726, 9.991, 0.352], [5.884, 7.184, 3.895], [0.867, 1.286, 0.55], [8.128, 7.942, 5.838], [9.065, 4.626, 6.073], [10.592, 7.761, 3.705], [3.315, 0.897, 2.416], [5.513, 8.866, 6.346], [9.877, 7.038, 0.973], [4.789, 5.794, 1.759], [1.091, 2.436, 3.812], [7.57, 4.801, 1.064], [1.854, 9.969, 3.815], [2.688, 3.581, 0.962], [8.651, 6.039, 3.291], [5.46, 0.405, 7.73], [5.673, 9.377, 10.3], [0.919, 9.291, 1.031], [0.488, 9.005, 8.826], [7.327, 10.75, 5.356], [10.63, 7.034, 6.595], [9.187, 5.028, 8.815], [6.544, 4.251, 3.583], [3.824, 8.374, 1.778], [8.148, 7.599, 8.859], [8.267, 2.185, 8.331], [2.358, 0.964, 6.286], [5.725, 9.736, 2.933], [10.793, 4.149, 1.479], [3.421, 9.927, 8.507], [2.948, 10.535, 0.009], [6.434, 4.427, 9.09], [4.29, 0.05, 4.803]], "Sn": [[9.306, 6.486, 5.122], [3.966, 10.249, 6.607], [2.601, 1.165, 4.321], [6.703, 8.882, 4.637], [7.757, 4.14, 7.609], [10.709, 5.887, 2.426], [10.399, 3.373, 5.044], [5.428, 4.0, 5.307], [7.274, 0.967, 7.05], [6.752, 6.033, 2.486], [10.64, 2.21, 1.977], [2.626, 9.901, 1.915], [1.065, 8.539, 5.081], [7.588, 3.068, 2.126], [2.265, 5.416, 0.173], [1.004, 10.379, 10.169], [4.62, 0.224, 9.693]]}}, "structure_relaxed_by_dft": {"cubic_cell_side_angstrom": 10.803, "positions_angstrom": {"In": [[5.346, 0.941, 3.162], [4.688, 7.319, 0.04], [8.418, 6.2, 10.423], [6.935, 9.43, 1.28], [3.728, 6.941, 3.255], [9.492, 8.618, 7.592], [5.304, 3.264, 10.364], [0.257, 5.226, 7.926], [0.419, 0.644, 6.888], [8.873, 0.452, 4.107], [2.467, 7.973, 8.362], [2.336, 5.137, 5.686], [4.693, 5.388, 8.061], [3.968, 3.838, 2.477], [6.444, 8.63, 8.26], [9.906, 9.044, 1.964], [1.871, 2.522, 10.009], [8.306, 0.933, 10.063]], "O": [[3.936, 4.048, 6.677], [2.243, 6.049, 7.614], [0.895, 3.761, 6.522], [0.645, 1.07, 8.857], [9.695, 1.605, 5.82], [2.321, 7.03, 4.725], [4.3, 2.538, 4.185], [10.453, 9.744, 5.957], [8.112, 10.27, 8.163], [6.358, 5.337, 6.553], [4.094, 5.057, 10.082], [3.883, 5.029, 4.215], [1.877, 6.13, 2.023], [6.246, 1.255, 10.325], [1.126, 4.419, 9.648], [2.371, 8.961, 6.492], [8.209, 9.213, 3.185], [8.887, 2.231, 0.784], [3.795, 2.072, 9.454], [6.772, 2.745, 6.22], [5.553, 2.778, 1.576], [7.319, 1.233, 2.881], [9.247, 2.895, 3.414], [2.552, 7.286, 10.33], [10.329, 0.314, 2.719], [4.816, 7.364, 8.678], [6.821, 7.326, 0.847], [0.154, 5.208, 4.355], [8.729, 9.985, 0.35], [5.869, 7.166, 3.892], [0.861, 1.28, 0.548], [8.108, 7.913, 5.835], [9.034, 4.617, 6.051], [10.571, 7.748, 3.692], [3.306, 0.909, 2.409], [5.498, 8.846, 6.335], [9.865, 7.023, 0.955], [4.783, 5.774, 1.75], [1.097, 2.438, 3.817], [7.558, 4.779, 1.055], [1.855, 9.951, 3.813], [2.664, 3.554, 0.959], [8.636, 6.026, 3.281], [5.46, 0.406, 7.715], [5.667, 9.364, 10.281], [0.926, 9.265, 1.032], [0.483, 8.992, 8.801], [7.313, 10.723, 5.352], [10.627, 7.029, 6.58], [9.173, 5.03, 8.791], [6.546, 4.243, 3.582], [3.824, 8.36, 1.767], [8.131, 7.588, 8.846], [8.263, 2.205, 8.315], [2.351, 0.96, 6.284], [5.709, 9.721, 2.922], [10.782, 4.152, 1.463], [3.406, 9.92, 8.497], [2.947, 10.531, 0.009], [6.427, 4.437, 9.082], [4.289, 0.046, 4.793]], "Sn": [[9.293, 6.468, 5.115], [3.954, 10.232, 6.597], [2.6, 1.164, 4.319], [6.69, 8.864, 4.629], [7.74, 4.136, 7.596], [10.688, 5.882, 2.422], [10.377, 3.363, 5.04], [5.418, 3.994, 5.297], [7.273, 0.974, 7.036], [6.74, 6.021, 2.478], [10.627, 2.214, 1.97], [2.627, 9.888, 1.913], [1.058, 8.52, 5.074], [7.577, 3.057, 2.131], [2.251, 5.401, 0.177], [0.999, 10.358, 10.155], [4.617, 0.233, 9.67]]}}, "run_times": ["melt and quench on the learned potential PET-MAD-S 1.6, 6 runs (96 to 104 atoms): 10,281 to 15,500 s each on 4 vCPUs (AMD EPYC).", "r²SCAN+rVV10 relaxation in VASP, 6 runs (96 to 104 atoms): 571 to 4,094 s each on 16 vCPUs (AMD EPYC, Intel Xeon).", "r²SCAN response to a field in VASP, 4 runs (96 to 104 atoms): 1,465 to 2,745 s each on 16 vCPUs (AMD EPYC, Intel Xeon).", "r²SCAN+rVV10 force constants in VASP, 4 runs (96 to 104 atoms): 973 to 1,683 s each on 16 vCPUs (AMD EPYC, Intel Xeon).", "r²SCAN+rVV10 elastic constants in VASP, 6 runs (96 to 104 atoms): 1,242 to 2,320 s each on 16 vCPUs (AMD EPYC, Intel Xeon).", "HSE06 levels in VASP, 4 runs (96 to 104 atoms): 245 to 487 s each on 16 vCPUs (Intel Xeon).", "r²SCAN optical spectrum in VASP, 4 runs (96 to 104 atoms): 1,109 to 2,953 s each on 16 vCPUs (AMD EPYC, Intel Xeon)."]}